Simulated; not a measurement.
{"formula": "C9H10N4O2", "space_group": "P-1", "property": "effective masses", "method": {"name": "r²SCAN+rVV10 without spin–orbit coupling or phonons, as the bare bands' conductivity masses, averaged over each edge's carriers at 300 K", "program": "The DFT code and BoltzTraP2 26.3.1"}, "notes": ["A carrier's mass is the harmonic mean over directions.", "The distance to the next band is the least at one k-point, among the states within 0.1 eV of the edge.", "Values are capped at 50 mₑ. A heavier mass is only rough, and the interpolation's noise can make it far too light.", "Coordinates of k are in the reciprocal axes of the conventional cell.", "The remaining notes are on the crystal's structure and ground state.", "In a crystal of molecules, the gap in r²SCAN+rVV10 was typically 35 to 45% narrower than by G₀W₀ in our tests."], "structure": {"cell": {"a": 4.463, "b": 10.051, "c": 11.313, "alpha": 107.52, "beta": 100.91, "gamma": 100.73}, "sites": [["C", "2i", 0.0085, 0.3523, 0.1229], ["C", "2i", 0.1191, 0.3563, 0.0148], ["C", "2i", 0.1631, 0.464, 0.2456], ["C", "2i", 0.1809, 0.6404, 0.66], ["C", "2i", 0.1934, 0.1974, 0.6282], ["C", "2i", 0.2448, 0.7569, 0.8866], ["C", "2i", 0.3414, 0.7517, 0.776], ["C", "2i", 0.3551, 0.1074, 0.6931], ["C", "2i", 0.4273, 0.318, 0.6137], ["H", "2i", 0.0358, 0.2429, 0.6825], ["H", "2i", 0.0468, 0.1295, 0.532], ["H", "2i", 0.182, 0.0271, 0.7091], ["H", "2i", 0.2551, 0.6351, 0.5732], ["H", "2i", 0.3105, 0.3684, 0.5515], ["H", "2i", 0.3635, 0.8435, 0.977], ["H", "2i", 0.398, 0.7249, 0.4309], ["H", "2i", 0.5173, 0.1749, 0.7863], ["H", "2i", 0.4932, 0.0516, 0.6343], ["H", "2i", 0.495, 0.5765, 0.1849], ["O", "2i", 0.2643, 0.0388, 0.1193], ["O", "2i", 0.2985, 0.1585, 0.3184], ["N", "2i", 0.0641, 0.463, 0.3511], ["N", "2i", 0.2236, 0.3673, 0.931], ["N", "2i", 0.391, 0.1411, 0.2201], ["N", "2i", 0.4085, 0.5713, 0.2609]], "relaxed_in": "r²SCAN+rVV10", "starting_structure": "a measured one from the Crystallography Open Database"}, "values": {"electron_mass_mₑ": 3.4, "electron_masses_by_direction_mₑ": {"at 19° from the normal to the bc plane": 1.6, "at 2° from [1−1−1]": 4.4, "at 7° from [01−1]": "over 50"}, "electron_density_of_states_mass_mₑ": 4.4, "effective_density_of_conduction_states_at_300_K_per_cm3": 2.3e+20, "conduction_bottom_at": "zone-boundary point k = (−0.5, 0.5, 0.5)", "distance_to_the_next_conduction_band_eV": 0.01, "hole_mass_mₑ": 4.9, "hole_masses_by_direction_mₑ": {"at 6° from a": 2.0, "at 17° from c": 10, "normal to the ac plane": "over 50"}, "hole_density_of_states_mass_mₑ": 6.1, "effective_density_of_valence_states_at_300_K_per_cm3": 3.8e+20, "valence_top_at": "zone-boundary point k = (−0.5, 0.5, 0.5)", "distance_to_the_next_valence_band_eV": 0.02}, "ground_state": {"method": "r²SCAN+rVV10", "program": "dft", "energy_above_hull_meV_per_atom": 335, "magnetic_order": "none"}, "notes_on_the_results": {"notes": ["Electrons, whose edge lies at the zone-boundary point k = (−0.5, 0.5, 0.5): 1.58 mₑ at 19° from the normal to the bc plane, 4.42 at 2° from [1−1−1] and 120 at 7° from [01−1], with a harmonic mean of 3.45. Their density-of-states mass, with all bands and valleys, is 4.43 mₑ. At the edge's own wavevector, the next band lies 0.20 eV higher. Among the states within 0.1 eV of the edge, that vertical distance falls to about 0.01 eV.", "Holes, whose edge lies at the zone-boundary point k = (−0.5, 0.5, 0.5): 1.96 mₑ at 6° from a, 10.0 at 17° from c and 220 normal to the ac plane, with a harmonic mean of 4.89. Their density-of-states mass, with all bands and valleys, is 6.14 mₑ. At the edge's own wavevector, the next band lies 0.09 eV lower. Among the states within 0.1 eV of the edge, that vertical distance falls to about 0.02 eV."], "on_the_method": {"known_error": "We have no test on crystals of molecules or on bands as narrow as its electrons' and holes', whose masses depend strongly on the functional, and whose real carriers often hop as small polarons."}}, "run_times": {"this_property": ["r²SCAN+rVV10 single point with band energies, 5 runs (50 atoms, 24 k-points): from 16 s (bands at 62 k-points) to 53 s (bands at 320 k-points) on 16 vCPUs, summing to 3.0 min.", "BoltzTraP2, band interpolation and Boltzmann transport (50 atoms, 5 bands, 583 irreducible k-points): 6 s on 4 vCPUs (Intel Xeon).", "Together these used 49 vCPU-minutes."]}}